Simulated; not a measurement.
{"step": "Al(CH3)2Cl* → Al(CH3)Cl* + CH3*", "covered_by": "F*, 10 in the cell, or 9.8 a nm²", "face": "IrAl(110)", "about": "Part of a network of reactions for the thermal atomic layer deposition of IrAl on itself. The slab was cut from the crystal at rev-vdW-DF2's lattice (a = 3.006 Å), and is 6.5 Å thick, with its lowest 50% of atoms held and Al and Ir outermost. In rev-vdW-DF2 it had the lowest surface energy, by only 1 to 3%, of 8 endings of 5 low-index faces that aren't polar, each in its smallest cell, at chemical potentials midway between those of the film's equilibria with its two neighbouring solids. In rev-vdW-DF2's tests of this slab with Cl, CO and an adatom, a finer k-mesh than the energies' moved an energy of adsorption by up to 0.04 eV (2.2%), a wider cell (where the site was the same) by 0.02 eV (1.0%), and more held layers by 0.08 eV (4.1%), where the percentages are of those energies' mean size.", "method": "Plane-wave PAW DFT in our DFT code. rev-vdW-DF2 made the structures and vibrations, from starts that learned potentials proposed, and r²SCAN+rVV10, optB88-vdW and RPBE are single points on those structures. optB88-vdW is close kin to rev-vdW-DF2, so their agreement shows little. RPBE has no dispersion, so it binds large fragments too weakly, to the slab and to each other. A star marks what is adsorbed. Energies are electronic, with no zero-point energy unless they say so. PET-MAD ran with D3 dispersion. The slab is Al32Ir32, with its lowest 32 atoms held, in a cell of 1.02 nm² by 25 Å, with a dipole correction. Its k-mesh is 2×2 shifted for structures and 3×3 for energies, which are extrapolated from a Gaussian smearing of 0.2 eV. Each energy had a search for lower electronic states. rev-vdW-DF2's also tested for a magnet, and the other methods have spin only where it found one. In a bond or a structure the slab's atoms are marked (s) and the layer's (l), and z is from the slab's highest atom under the layer alone. Atoms count as bonded within 1.22 times the sum of their covalent radii plus 0.1 Å, and hollows of different stacking aren't told apart. Wavenumbers are with the slab held still, so by the reduced mass the stretch of a bond to one of its atoms is too low, by up to about half where that atom is much the lighter. The layer is held still too, so the stretch of a heavy atom's bond to one of its light atoms can be several times too low. The layer's copies are spectators, and whatever the equation names is added to them. Every structure has that same count, which stay whole on the slab but are arranged anew, and its energy is taken against the layer alone, as its own search arranged it, which needn't be the lowest way. What is added can squeeze the spectators into the rest of a small cell, which can cost more than on a wide face at this coverage. Only a metal atom that is added, bare or in a complex, may bond to spectators, and not if one of its ligands is their like. Any other bond to one counts as another species, and so as another step. Whether such a layer would form, or last at a process's temperature, isn't tested here. Each reactant and product is at its lowest found, in a cell of its own with the whole layer. But Al(CH3)2Cl* was sought by landing the free molecule, so a lower form may lie behind a barrier. A path may pass through such a form, and the values still count from the given one.", "the_layer_alone_in_rev-vdW-DF2": {"copies_by_their_bonds": {"F to 1 Al": 4, "F to 2 Al and 1 Ir": 2, "F to 1 Al and 1 Ir": 2, "F to 2 Al": 2}, "it_rebuilds_the_face": "It moves atoms of the slab by up to about 1.5 Å."}, "search": "The learned potential PET-MAD began 18 scans and 40 guesses with the bonds half made, tried tops in 80 further arrangements of the spectators, and refined the lowest. DFT tried 2 of its lowest paths, and a lower one may exist. Moves between sites, of the spectators too, are taken to be faster than the step.", "known_errors": ["Against 15 barriers of small molecules on Ru, Rh, Ir and NiAl, derived from measurements (three are those of functionals that match molecular beams, one of them RPBE), the mean absolute error was 0.41 eV (46% of the mean size) in rev-vdW-DF2, 0.50 (55%) in r²SCAN+rVV10, 0.35 (39%) in optB88-vdW and 0.16 (18%) in RPBE. On average rev-vdW-DF2 put the 7 from the gas 0.56 eV (77%) too low, the 5 splittings on the surface 0.29 eV (31%) too low and the 3 recombinations 0.28 eV (22%) too high. In rev-vdW-DF2, 29 differences between them of over 0.2 eV (0.87 on average) were 58% off, and 86% had the right sign. So rev-vdW-DF2 missed our pass mark (0.2 eV and 25%, with differences under 50% off and 85% right in sign). RPBE met it. Trends between faces are barely tested. No measured case had a halogen, a precursor or a large ligand, or was on Mo or a silicide.", "In all 26 whole reactions that were checked against tabulated enthalpies (of metal halides, carbonyls and RuO₄), all four methods put the way from the gaseous precursor to the film too far uphill, by a mean 1.6 to 1.9 eV a molecule (47% to 57% of the mean size). Their spread doesn't show this error, and how it's shared among the steps is unknown.", "That check is of clean faces. Among spectators only two values were checked, water's binding among O on Ru and CO's barrier to burning among O on Rh (with 0.44 of a layer, against the measured 0.5), and the mean absolute error was 0.18 eV (20% of the mean size) in rev-vdW-DF2, 0.33 (37%) in r²SCAN+rVV10, 0.18 (21%) in optB88-vdW and 0.27 (30%) in RPBE. These are too few for a pass.", "A lower arrangement may exist. A fragment that is no step's reactant has seldom had such a start.", "Of 161 random states and tops on covered faces, a search twice as long from another seed found one lower by over 0.1 eV for 29 (18%), by 1.12 eV at most, and only a higher one for 25. It found one for 1 of the 2 that had none.", "In 14 random cases with no spin in the narrower cells, VASP's r²SCAN+rVV10 gave the saddles' heights over their two ends within 0.008 eV of this program's on average (1.0% of their mean size), and 0.04 eV at worst."], "outcome": "The top is a saddle that was converged on DFT's forces, with a negative curvature along its mode. DFT relaxations from its two sides gave the structures before and after it. Those could stop at 0.05 eV/Å, so either may be a shelf and no true minimum. The Al–C distance is already 2.79 Å in the minimum before this saddle, which is past what counts as a bond. ", "top_above_the_reactants_eV": {"covered": {"r²SCAN+rVV10": 0.51, "optB88-vdW": 0.47, "RPBE": 0.5}}, "top_above_the_free_molecule_eV": {"covered": {"rev-vdW-DF2": -2.05, "r²SCAN+rVV10": -2.52, "optB88-vdW": -1.96, "RPBE": -0.51, "range": "2.01 eV, 114% of their mean size (0.56 eV without RPBE)", "signs": "agree"}}, "entrance": "PET-MAD pressed the molecule through the layer onto the slab and lifted it off in several ways, and DFT relaxed only the highest point of the lowest one or two, with the height of its centre held and springs that keep its bonds from stretching far, which can raise it. A point whose layer then moved by over 0.8 Å is passed over, so the easiest way in may be lower. It lay 4.1 Å from the slab, and at -0.31 eV against the free molecule in rev-vdW-DF2. So no clear barrier over the gas was seen, but the potential may hide one further in. In rev-vdW-DF2 it takes 0.6 eV/Å to hold it there, so it's on a steep slope, and the top lies elsewhere. The layer moved by up to 0.4 Å in that relaxation, so a point further in may lie higher.", "rates": {"about": "By transition-state theory, at kT/h over the highest in free energy of the top and the two sides, with no tunnelling, diffusion or count of equivalent paths. Where two fragments meet, a constant is per site, and is to be multiplied by both coverages. The adsorbate's atoms vibrate harmonically on a rigid slab, with imaginary modes and those under 50 cm⁻¹ raised to that, which understates the entropy of what is loosely bound. They leave out the layer's own vibrations and the entropy of its arrangements. The products apart have no energy here, so no rise to them is counted.", "°C": [200, 300, 400], "forward": {"rev-vdW-DF2_zero_point_change_to_the_top_eV": -0.07, "rev-vdW-DF2_prefactor_over_the_top_at_300_°C_per_s": "4.2e+12", "log10_rate_constant_per_s": {"rev-vdW-DF2": [8.2, 9.0, 9.6], "r²SCAN+rVV10": [7.9, 8.8, 9.4], "optB88-vdW": [8.3, 9.1, 9.7], "RPBE": [8.0, 8.9, 9.5], "range": [0.4, 0.3, 0.3], "range_without_RPBE": [0.4, 0.3, 0.3]}}, "from_the_gas": {"about": "Of an ideal gas that is trapped at every collision, and then either leaves or takes this step, on 15 sites a nm². It assumes a free way to where the path begins, which may be a ready hole in the layer, so the real chance may be orders of magnitude lower.", "collisions_per_site_and_s_at_10_Pa": [8400.0, 7600.0, 7000.0], "log10_chance_per_collision_if_the_way_in_is_free": {"rev-vdW-DF2": [0.0, 0.0, 0.0], "r²SCAN+rVV10": [0.0, 0.0, 0.0], "optB88-vdW": [0.0, 0.0, 0.0], "RPBE": [-2.0, -2.8, -3.3], "range": [2.0, 2.8, 3.3], "range_without_RPBE": [0.0, 0.0, 0.0]}}}, "in_rev-vdW-DF2": {"apart": {"Al(CH3)2Cl*": "Al to 2 Al and 1 Ir; C to 1 Al and 1 Ir; H to 1 Al; Cl to 1 Ir; Al to a spectator's F (×2)", "CH3*": "C to 1 Al and 1 Ir; H to 1 Al"}, "along_the_path": {"before": {"eV_against_the_top_on_the_structures_mesh": -0.15, "parting_Al1–C2_Å": 2.79, "bonded": "Al to 2 Al and 1 Ir; C to 1 Al and 2 Ir; H to 1 Al; H to 1 Ir; Cl to 1 Ir; Al to a spectator's F (×2)"}, "top": {"eV_against_the_top_on_the_structures_mesh": 0.0, "parting_Al1–C2_Å": 3.17, "bonded": "Al to 2 Al and 1 Ir; C to 1 Al and 1 Ir; Cl to 1 Ir; Al to a spectator's F (×2)"}, "after": {"eV_against_the_top_on_the_structures_mesh": -0.27, "parting_Al1–C2_Å": 3.23, "bonded": "Al to 2 Al and 1 Ir; C to 1 Ir; Cl to 1 Ir; Al to a spectator's F (×2)"}}, "at_the_top": {"bonds_to_the_slab_Å": {"Al1–Ir(s)": [2.7], "Al1–Al(s)": [2.78, 3.0], "C2–Al(s)": [2.12], "C2–Ir(s)": [2.36], "Cl10–Ir(s)": [2.44]}, "own_bonds_Å": {"Al1–C6": 1.95, "Al1–Cl10": 2.66}, "bader_charge_e": 0.74, "bader_charges_e": {"Al1": 2.31, "C2": -0.62, "C6": -0.72, "Cl10": -0.53}, "work_function_eV": {"the_layer_alone": 6.72, "with_it": 6.12}, "wavenumbers_cm-1": "68 104 134 139 157 171 208 218 239 269 318 358 383 419 589 654 678 706 1168 1188 1280 1370 1400 1407 2745 2903 2940 3011 3016 3033", "to_the_nearest_spectators_Å": ["Al1–F(l) 1.78", "Al1–F(l) 1.89", "H3–F(l) 2.14"], "structure_Å": "Al1 0.00 0.00 1.04; C2 -0.23 3.07 0.27; H3 -0.98 3.82 0.60; H4 0.75 3.46 0.63; H5 -0.43 2.20 0.90; C6 -0.57 0.64 2.78; H7 -0.61 -0.22 3.47; H8 -1.58 1.08 2.76; H9 0.13 1.38 3.19; Cl10 -2.21 -1.47 0.92; Al(s) 2.12 0.97 -0.86; Al(s) 0.40 -1.51 -1.26; Ir(s) -0.42 0.93 -1.46; Al(s) -1.35 3.42 -1.50; Ir(s) 1.32 3.30 -1.50; Ir(s) -2.17 -1.57 -1.52; F(l) 0.68 -1.58 0.61; F(l) 1.74 0.71 0.91; F(l) -0.66 5.86 0.06"}}, "notes": ["The clean face's top is no saddle.", "Past the top further bonds part, to give Al(CH3)* + CH3* + Cl*, so the path doesn't end at the equation's products."], "doubts": ["Some of these results are doubtful; see the notes after them."], "notes_on_the_results": {"doubts": ["Al(CH3)2Cl*, with the layer, moves an atom of the slab by about 1.5 Å, so it doesn't simply lie on the face as that was cut.", "In rev-vdW-DF2 1 of 7 starts of Al(CH3)2Cl* didn't stay as they were. The lowest of those moved an atom of the surface by 2.1 Å, 0.28 eV above the given state.", "On PET-MAD 23 of 112 starts of Al(CH3)2Cl* broke up, so it may split where it reaches the slab, as most of those starts put it in a ready hole in the layer. Its state is only the lowest that stayed whole.", "CH3*, with the layer, moves an atom of the slab by about 1.55 Å, so it doesn't simply lie on the face as that was cut.", "In rev-vdW-DF2 4 of 5 starts of CH3* didn't stay as they were. The lowest of those moved an atom of the surface by 2.1 Å, 0.36 eV below the given state, which may be short-lived.", "On a rigid slab the saddle has no imaginary mode, so its lowest one is left out of the rates.", "The top, with the layer, moves an atom of the slab by about 1.67 Å, so it doesn't simply lie on the face as that was cut."]}, "run_times": ["a search for a fragment's layers with the learned potential PET-MAD (84 atoms): 1,885 s on 16 vCPUs (AMD EPYC).", "anneals by molecular dynamics, and relaxations with a learned potential, and not DFT (74 atoms): 93 s on one shared H100.", "relaxations with a learned potential, and not DFT (74 atoms): 2 s on one shared H100.", "rev-vdW-DF2 relaxation of a slab in our DFT code, 5 runs (74 atoms): 43 to 267 s each on 16 vCPUs (AMD EPYC, Intel Xeon).", "rev-vdW-DF2 single point on a slab in our DFT code, with a search for lower electronic states, 4 runs (74 to 84 atoms): 24 to 503 s each on 16 vCPUs (AMD EPYC, Intel Xeon).", "a search for a fragment's poses with the learned potential PET-MAD (74 atoms): 494 s on 16 vCPUs (AMD EPYC).", "a search for a step's saddles with the learned potential PET-MAD, 2 runs (74 to 84 atoms): 607 to 2,872 s each on 16 vCPUs (Intel Xeon).", "a search for a fragment's poses among spectators with the learned potential PET-MAD (84 atoms): 1,408 s on 16 vCPUs (AMD EPYC).", "rev-vdW-DF2 search for a saddle and its ends in our DFT code, with the learned potential PET-MAD choosing the steps, 3 runs (84 atoms): 1,422 to 2,664 s each on 16 vCPUs (AMD EPYC, Intel Xeon).", "r²SCAN+rVV10 single point on a slab in our DFT code, with a search for lower electronic states, 2 runs (74 to 84 atoms): 118 to 403 s each on 16 vCPUs (AMD EPYC, Intel Xeon).", "optB88-vdW single point on a slab in our DFT code, with a search for lower electronic states, 2 runs (74 to 84 atoms): 34 to 71 s each on 16 vCPUs (AMD EPYC, Intel Xeon).", "RPBE single point on a slab in our DFT code, with a search for lower electronic states, 2 runs (74 to 84 atoms): 73 to 149 s each on 16 vCPUs (Intel Xeon).", "rev-vdW-DF2 force constants of an adsorbate by finite differences in our DFT code, 2 runs (84 atoms): 364 to 637 s each on 16 vCPUs (AMD EPYC, Intel Xeon)."]}